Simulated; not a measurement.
{"formula": "NiCoSnF6", "space_group": "P312", "property": "effective masses", "method": {"name": "r²SCAN+U without spin–orbit coupling or phonons, as the bare bands' conductivity masses, averaged over each edge's carriers at 300 K", "program": "The DFT code and BoltzTraP2 26.3.1"}, "notes": ["A carrier's mass is the harmonic mean over directions.", "The distance to the next band is the least at one k-point, among the states within 0.1 eV of the edge.", "The moments are held in their order, which a real crystal may have lost at 300 K. Another order, even of nearly the same energy, can halve or double a heavy mass.", "Values are capped at 50 mₑ. A heavier mass is only rough, and the interpolation's noise can make it far too light.", "These masses can depend strongly on the U, and with the same U two codes differed by a quarter in one of our tests. Real carriers in such a crystal may hop as small polarons, which are left out.", "The remaining notes are on the crystal's structure and ground state.", "In our tests on five chlorides and bromides, the gap in r²SCAN with a U was up to 1.5 eV too narrow. We have tested no fluoride, whose gap may be several eV too narrow.", "r²SCAN+U can choose the wrong magnetic order, or give one to a crystal that really has none."], "caution": "Some of these results are doubtful; see the notes after them.", "structure": {"cell": {"a": 5.327, "c": 5.112}, "sites": [["Ni", "1a", 0, 0, 0], ["Co", "1c", "1/3", "2/3", 0], ["Sn", "1f", "2/3", "1/3", 0.5], ["F", "6l", 0.0232, 0.3285, 0.2133]], "relaxed_in": "r²SCAN+U (U = 2.4 eV on Ni and 2.3 eV on Co)", "starting_structure": "a calculated one from the Alexandria database"}, "values": {"electron_mass_mₑ": "over 50", "electron_masses_by_direction_mₑ": {"in the ab plane": "over 50", "along c": "over 50"}, "electron_density_of_states_mass_mₑ": 37, "effective_density_of_conduction_states_at_300_K_per_cm3": 5.6e+21, "distance_to_the_next_conduction_band_of_its_spin_eV": 0.19, "hole_mass_mₑ": 1.6, "hole_masses_by_direction_mₑ": {"in the ab plane": 1.8, "along c": 1.3}, "hole_density_of_states_mass_mₑ": 2.4, "effective_density_of_valence_states_at_300_K_per_cm3": 9.3e+19, "distance_to_the_next_valence_band_of_its_spin_eV": 0.39}, "ground_state": {"method": "r²SCAN+U", "program": "dft", "energy_above_hull_meV_per_atom": 56, "magnetic_order": "antiferromagnetic"}, "notes_on_the_results": {"notes": ["Electrons: 460 mₑ in the ab plane and 9600 along c, with a harmonic mean of 670. Their density-of-states mass, with all bands and valleys, is 36.8 mₑ. At the edge's own wavevector, the next band of its spin lies 0.19 eV higher. Among the states within 0.1 eV of the edge, that vertical distance is no smaller.", "The magnetic cell is twice as large as the crystal's primitive cell. That folds the bands, so the next band can be the same one, brought from another wavevector."], "on_the_method": {"known_error": "We have no test on magnets or on bands as narrow as its electrons', whose masses depend strongly on the functional and the U, and whose real carriers often hop as small polarons."}}, "run_times": {"this_property": ["r²SCAN+U single point with band energies, 6 runs (18 atoms, 196 k-points, spin-polarised): from 15 s (bands at 2 k-points) to 84 s (bands at 320 k-points) on 16 vCPUs (AMD EPYC), summing to 4.0 min.", "BoltzTraP2, band interpolation and Boltzmann transport (18 atoms, 10 bands, 199 irreducible k-points): 7 s on 4 vCPUs (AMD EPYC).", "Together these used 65 vCPU-minutes."]}}